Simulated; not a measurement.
{"formula": "CaAg2Sn", "space_group": "Pmmn", "property": "Mössbauer parameters", "of": {"nucleus": "119Sn"}, "method": {"name": "r²SCAN", "program": "dft", "known_error": "In our tests its isomer shifts missed 27 measured ones by 0.12 mm/s on average, and its splittings were typically a quarter off, and too large for tin(II)."}, "notes": ["The parameters are for atoms at rest. Velocities are for the γ ray of 23.87 keV. The splitting has the sign of eQVzz, for the excited level's tabulated quadrupole moment Q of −132 mb (Stone, IAEA, INDC(NDS)-0833, 2021).", "The isomer shift is against CaSnO₃ or SnO₂, from the density at the nucleus by a straight line that is fitted to the measured shifts of 27 sites. How well it ranks similar crystals hasn't been tested.", "Spin–orbit coupling is left out, which can move the gradients at and beside Sn. In our tests it moved some heavy elements' by next to nothing, and Bi's in Bi₂Se₃ by over half."], "structure": {"origin_choice": 2, "cell": {"a": 4.855, "b": 6.541, "c": 5.717}, "sites": [["Ca", "2a", 0.25, 0.25, 0.1433], ["Ag", "4e", 0.25, 0.0231, 0.6323], ["Sn", "2b", 0.25, 0.75, 0.2329]], "relaxed_in": "r²SCAN", "starting_structure": "a calculated one from the Open Quantum Materials Database"}, "values": {"sites": {"Sn": {"isomer_shift_mm_per_s": 1.89, "quadrupole_splitting_mm_per_s": 0.67, "Vzz_1e21_V_per_m2": -7.96, "asymmetry": 0.23, "Vzz_axis": "along b"}}}, "ground_state": {"method": "r²SCAN", "program": "dft", "energy_above_hull_meV_per_atom": 74, "magnetic_order": "none"}, "notes_on_the_results": {"notes": ["By Löwdin's projections, Sn's valence shell holds 1.52 s and 3.51 p electrons, of which the p orbital along the axis of Vzz holds 1.23 electrons, and the two across it 1.14 each on average. These counts move charge from anions to cations, so they compare only between sites with like neighbours, and to about 0.03 electron. In our tests an imbalance of under 0.2 electron followed the gradient poorly. In a few test crystals an s electron was worth about +3.6 mm/s of shift, and a p electron −0.4."]}, "run_times": {"this_property": ["r²SCAN single point with electric field gradients, 2 runs (8 atoms): 8 s (1,008 k-points) and 36 s (2,160 k-points) on 16 vCPUs.", "r²SCAN single point (8 atoms, 480 k-points): 33 s on 4 vCPUs (Intel Xeon).", "Together these used 14 vCPU-minutes."]}}